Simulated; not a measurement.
{"formula": "RhGe", "space_group": "P2_1/c", "property": "electric field gradients and quadrupole couplings", "method": {"name": "r²SCAN", "program": "dft", "known_error": "In our tests on 74 crystals, 83 quadrupole couplings of various elements lay typically 10% from the measured ones, and within 25% four times in five, though small ones can be far off."}, "notes": ["The gradients are for atoms at rest. Vzz is the tensor's principal value of largest size. A coupling is the size of eQVzz/h, for the isotope's tabulated quadrupole moment Q (Stone, IAEA, INDC(NDS)-0833, 2021)."], "caution": "Some of these results are doubtful; see the notes after them.", "values": {"sites": {"Rh": {"Vzz_1e21_V_per_m2": 3.95, "asymmetry": 0.74}, "Ge": {"Vzz_1e21_V_per_m2": -8.36, "asymmetry": 0.82, "Vzz_axis": "at 21° to its shortest bond (to Rh)", "isotope": "73Ge", "quadrupole_coupling_size_MHz": 39.6, "highest_NQR_line_MHz": 6.23}}}, "structure": {"cell": {"a": 4.737, "b": 4.678, "c": 5.783, "beta": 114.45}, "sites": [["Rh", "4e", 0.1993, 0.1403, 0.3754], ["Ge", "4e", 0.2827, 0.6506, 0.5526]], "relaxed_in": "r²SCAN", "starting_structure": "a calculated one from the Alexandria database"}, "ground_state": {"method": "r²SCAN", "program": "dft", "energy_above_hull_meV_per_atom": 64, "magnetic_order": "none"}, "notes_on_the_results": {"notes": ["By Löwdin's projections, Ge's p orbital along the axis of Vzz holds 0.96 electrons, and the two across it 0.86 each on average. These counts move charge from anions to cations, so they compare only between sites with like neighbours, and to about 0.03 electron. In our tests an imbalance of under 0.2 electron followed the gradient poorly.", "At Rh, a coarser mesh of k-points may change the gradient by up to a quarter, or by 0.04 × 10²¹ V/m² where it is small.", "Where the asymmetry is near 1, Vzz's sign and axis say little.", "The remaining notes are on the crystal's structure and ground state.", "The crystal lies 64 meV per atom above another structure of this formula, a measured one (COD 9008941) in space group Pnma."]}, "run_times": {"this_property": ["r²SCAN single point with electric field gradients, 2 runs (8 atoms): 9 s (1,512 k-points) and 30 s (3,360 k-points) on 16 vCPUs.", "r²SCAN single point (8 atoms, 756 k-points): 8 s on 16 vCPUs (AMD EPYC).", "Together these used 13 vCPU-minutes."]}}